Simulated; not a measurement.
{"material": "amorphous B₅₂P₂₂Al₁₈Li₈ oxide", "family": "silicate glasses and oxynitrides", "design": {"base": "B", "second": "P", "second_percent": 22, "third": "Al", "third_percent": 18, "fourth": "Li", "fourth_percent": 8, "nitrogen": 0}, "nominal_atomic_percent": {"Al": 6.82, "B": 19.7, "Li": 3.03, "O": 62.12, "P": 8.33}, "method": "One cell of this glass, which learned potentials quenched from the melt and DFT then relaxed. One cell's values scatter about the glass's. Springs kept the hot anions from pairing. So fast a quench leaves more disorder than a real glass has, and the composition may really crystallise or unmix. VASP then calculated the cells in r²SCAN+rVV10 at one k-point, without spin. A cell counts as relaxed if no force is over 0.15 eV/Å. A learned potential proposes how the ions follow a strain or a field, and directions in which it slides are pinned. That can leave one cell's modulus a fifth too high. The moduli are Voigt's averages, an upper bound. Neighbours are counted within 1.32 times the cation's usual distance to its three nearest anions, and their means are over the cations. The mean bond length averages each kind of bond's median. The formation energy is from the elements' crystals and molecules, whose runs had their own cutoff and k-meshes, with no correction. The electrons' responses are plain r²SCAN's. The spectrum is of independent electrons on a finer mesh, with the empty bands raised by HSE06's shift. Tauc's line is fitted where α is 30,000 to 200,000 per cm, and no gap is given where it ends well below the cells' lowest transitions. The index is at 633 nm, from ε∞ in a finite field, with that spectrum's dispersion.", "check_against_measurements": {"summary": "Against measurements on dense films and bulk glasses of oxides and oxynitrides, this method's mean error, and its root-mean-square error in a change, were: density 1% low and 5% (45 cases); Young's modulus 18% low and 21% (29 cases); index 1% high and 3% (34 cases); dielectric constant κ 3% low and 37% (76 cases); Tauc gap 13% low and 23% (31 cases, and 1 with no value). Over amorphous materials of all sorts, they were 1% high and 2% for 50 bond lengths, and 1% high and 13% for 53 coordination numbers. No formation energy or thermal conductivity was compared.", "properties": {"density": {"bar": "met", "least_change_taken_as_resolved": "12%"}, "Young's modulus": {"bar": "missed, with an error in a change of 21% (23% among films), against a bar of 11% and 64% for predicting no change", "least_change_taken_as_resolved": "26%"}, "refractive index": {"bar": "missed, with an error in a change of 4.1% among films, against a bar of 3.5% and 19% for predicting no change", "least_change_taken_as_resolved": "7%"}, "dielectric constant κ": {"bar": "missed, with an error in a change of 37% (45% among films), against a bar of 15% and 90% for predicting no change", "least_change_taken_as_resolved": "57%"}, "Tauc gap": {"bar": "missed, with an error in a change of 23%, against a bar of 9% and 39% for predicting no change", "least_change_taken_as_resolved": "26%"}, "mean bond length": {"bar": "missed, with an error in a change of 2.7% among films, against a bar of 2% and 22% for predicting no change", "least_change_taken_as_resolved": "4%"}, "mean coordination number": {"bar": "missed, with an error in a change of 13% (15% among films), against a bar of 10% and 69% for predicting no change", "least_change_taken_as_resolved": "17%"}}}, "atoms_in_the_cell": {"Al": 6, "B": 20, "Li": 3, "O": 63, "P": 9}, "density_g_per_cm3": 2.217, "youngs_modulus_gpa": 43.011, "mean_coordination": 3.5, "mean_bond_length_angstrom": 1.541, "formation_energy_ev_per_atom": -2.591, "bulk_modulus_gpa": 27.343, "shear_modulus_gpa": 17.374, "failures": [], "structure_from_the_learned_potential": {"cubic_cell_side_angstrom": 10.793, "positions_angstrom": {"Al": [[4.808, 5.523, 1.816], [0.087, 1.765, 2.314], [8.997, 6.916, 0.366], [4.141, 0.573, 3.437], [4.874, 4.526, 6.427], [6.177, 7.965, 7.806]], "B": [[9.245, 1.615, 7.221], [2.628, 6.039, 9.892], [1.022, 6.581, 0.657], [6.944, 2.554, 10.152], [2.047, 10.749, 6.276], [3.492, 0.695, 8.016], [7.227, 5.746, 6.381], [6.892, 1.161, 3.227], [8.371, 9.631, 10.429], [8.647, 4.438, 9.962], [10.296, 3.633, 6.482], [8.172, 2.498, 1.611], [3.263, 2.809, 4.859], [3.001, 9.156, 4.553], [8.06, 10.001, 2.056], [2.305, 5.719, 2.726], [3.486, 10.145, 10.059], [3.57, 3.913, 10.614], [8.837, 6.094, 4.621], [5.181, 2.542, 8.399]], "Li": [[6.449, 5.099, 8.952], [0.556, 8.07, 7.884], [6.135, 3.318, 4.181]], "O": [[3.693, 9.712, 3.504], [6.244, 4.961, 2.674], [9.529, 2.534, 6.225], [2.642, 4.681, 9.949], [4.604, 4.424, 0.486], [10.769, 3.935, 7.721], [5.041, 7.115, 1.02], [3.344, 7.792, 4.955], [8.331, 10.443, 9.296], [3.951, 10.47, 8.855], [1.578, 1.889, 1.396], [3.974, 1.123, 1.732], [3.834, 6.7, 9.641], [9.42, 1.898, 1.487], [7.526, 10.759, 3.01], [9.568, 1.911, 8.517], [2.246, 0.611, 7.447], [2.121, 3.629, 5.18], [8.493, 6.092, 5.922], [8.893, 8.948, 2.499], [3.004, 10.01, 5.741], [10.673, 4.499, 5.456], [2.575, 0.162, 10.716], [6.477, 4.828, 5.746], [8.618, 0.445, 6.947], [7.503, 2.346, 2.919], [7.807, 10.178, 0.75], [7.584, 3.655, 9.562], [1.081, 2.353, 9.43], [5.946, 1.987, 9.386], [7.329, 9.198, 7.413], [0.77, 0.114, 5.686], [9.934, 3.875, 10.039], [3.784, 5.864, 6.47], [1.476, 6.734, 10.126], [5.23, 3.857, 8.04], [3.015, 1.67, 4.235], [3.849, 8.989, 10.732], [1.411, 9.023, 4.135], [8.446, 5.084, 3.758], [0.19, 0.269, 3.229], [1.221, 5.39, 3.578], [9.791, 9.516, 4.757], [7.913, 6.52, 1.728], [9.875, 9.163, 7.691], [4.437, 3.32, 5.249], [5.907, 8.001, 9.604], [3.383, 2.527, 10.57], [4.249, 1.769, 7.739], [4.633, 8.127, 7.08], [8.338, 4.076, 1.488], [9.581, 7.137, 4.075], [8.909, 8.424, 10.371], [8.461, 5.75, 9.975], [6.775, 6.345, 7.53], [7.224, 2.12, 0.574], [7.475, 8.406, 4.604], [0.305, 3.071, 3.475], [3.547, 5.332, 3.002], [10.562, 6.638, 1.018], [2.071, 6.353, 1.54], [5.712, 1.202, 3.856], [2.159, 7.616, 7.216]], "P": [[2.87, 1.448, 0.763], [8.804, 8.508, 4.015], [3.429, 7.371, 6.458], [0.921, 4.099, 4.364], [0.416, 10.118, 4.382], [4.696, 7.71, 10.464], [10.641, 2.967, 9.005], [7.737, 5.159, 2.366], [8.605, 9.903, 7.844]]}}, "structure_relaxed_by_dft": {"cubic_cell_side_angstrom": 10.809, "positions_angstrom": {"Al": [[4.822, 5.52, 1.813], [0.099, 1.775, 2.33], [9.005, 6.922, 0.356], [4.153, 0.592, 3.462], [4.883, 4.534, 6.446], [6.186, 7.974, 7.812]], "B": [[9.262, 1.608, 7.222], [2.616, 6.041, 9.892], [1.012, 6.599, 0.663], [6.961, 2.547, 10.172], [2.041, 10.767, 6.294], [3.476, 0.71, 8.044], [7.242, 5.748, 6.379], [6.905, 1.176, 3.245], [8.376, 9.649, 10.44], [8.679, 4.428, 9.963], [10.309, 3.631, 6.474], [8.192, 2.5, 1.62], [3.256, 2.811, 4.885], [3.019, 9.179, 4.571], [8.076, 10.032, 2.062], [2.31, 5.734, 2.73], [3.498, 10.155, 10.088], [3.568, 3.916, 10.624], [8.852, 6.097, 4.614], [5.181, 2.554, 8.424]], "Li": [[6.492, 5.11, 8.969], [0.515, 8.013, 7.869], [6.125, 3.321, 4.192]], "O": [[3.719, 9.742, 3.528], [6.261, 4.964, 2.664], [9.539, 2.528, 6.222], [2.644, 4.681, 9.945], [4.603, 4.429, 0.482], [10.792, 3.928, 7.714], [5.043, 7.098, 0.994], [3.346, 7.807, 4.971], [8.352, 10.464, 9.303], [3.929, 10.493, 8.873], [1.577, 1.876, 1.399], [3.979, 1.161, 1.768], [3.818, 6.716, 9.647], [9.444, 1.904, 1.506], [7.527, 10.784, 3.014], [9.611, 1.9, 8.516], [2.238, 0.622, 7.458], [2.107, 3.641, 5.192], [8.513, 6.09, 5.919], [8.898, 8.968, 2.509], [2.999, 10.021, 5.765], [10.673, 4.503, 5.442], [2.616, 0.159, 10.778], [6.487, 4.824, 5.753], [8.623, 0.438, 6.959], [7.515, 2.361, 2.93], [7.841, 10.217, 0.751], [7.609, 3.643, 9.578], [1.107, 2.362, 9.422], [5.952, 1.99, 9.405], [7.34, 9.206, 7.443], [0.764, 0.11, 5.696], [9.966, 3.863, 10.031], [3.806, 5.879, 6.465], [1.462, 6.731, 10.141], [5.246, 3.871, 8.06], [3.011, 1.665, 4.266], [3.871, 8.99, 10.741], [1.414, 9.057, 4.128], [8.455, 5.095, 3.748], [0.181, 0.287, 3.254], [1.228, 5.416, 3.596], [9.816, 9.521, 4.753], [7.926, 6.52, 1.715], [9.883, 9.182, 7.694], [4.427, 3.324, 5.283], [5.902, 7.992, 9.6], [3.378, 2.528, 10.605], [4.232, 1.791, 7.775], [4.637, 8.131, 7.09], [8.354, 4.081, 1.483], [9.583, 7.151, 4.064], [8.864, 8.421, 10.373], [8.49, 5.743, 9.985], [6.788, 6.359, 7.523], [7.239, 2.118, 0.583], [7.499, 8.435, 4.622], [0.336, 3.102, 3.454], [3.553, 5.331, 2.994], [10.566, 6.675, 1.024], [2.067, 6.365, 1.542], [5.722, 1.22, 3.883], [2.17, 7.605, 7.23]], "P": [[2.88, 1.456, 0.788], [8.819, 8.523, 4.018], [3.438, 7.376, 6.469], [0.922, 4.121, 4.367], [0.414, 10.14, 4.39], [4.696, 7.705, 10.464], [10.678, 2.962, 8.999], [7.75, 5.163, 2.356], [8.614, 9.918, 7.852]]}}, "run_times": ["melt and quench on the learned potential PET-MAD-S 1.6 (with VASP's single points, to correct its pressure), 6 runs (100 to 101 atoms): 9,404 to 10,081 s each on 4 vCPUs (AMD EPYC).", "r²SCAN+rVV10 relaxation in VASP, 6 runs (100 to 101 atoms): 235 to 655 s each on 16 vCPUs (AMD EPYC, Intel Xeon).", "r²SCAN response to a field in VASP, 4 runs (100 to 101 atoms): 767 to 1,923 s each on 16 vCPUs (AMD EPYC, Intel Xeon).", "r²SCAN+rVV10 force constants in VASP, 4 runs (100 to 101 atoms): 428 to 899 s each on 16 vCPUs (AMD EPYC, Intel Xeon).", "r²SCAN+rVV10 elastic constants in VASP, 6 runs (100 to 101 atoms): 605 to 1,315 s each on 16 vCPUs (AMD EPYC, Intel Xeon).", "HSE06 levels in VASP, 4 runs (100 to 101 atoms): 86 to 142 s each on 16 vCPUs (AMD EPYC).", "r²SCAN optical spectrum in VASP, 4 runs (100 to 101 atoms): 389 to 736 s each on 16 vCPUs (AMD EPYC, Intel Xeon).", "r²SCAN response to a field in VASP (again, by damped steps, as the Born charges had missed their sum rule) (100 atoms): 1,921 s on 16 vCPUs (AMD EPYC)."]}